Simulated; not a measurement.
{"formula": "Ca2CoGa3", "space_group": "P6_3/mmc", "property": "electric field gradients and quadrupole couplings", "method": {"name": "r²SCAN", "program": "dft", "known_error": "In our tests on 74 crystals, none a known magnet or with a U, 83 quadrupole couplings lay typically 10% from the measured ones, but small ones can be far off, and in four salts with nearly degenerate d orbitals Fe's Mössbauer splittings were mostly 1.6 to 3 times too large."}, "notes": ["The gradients are for atoms at rest. Vzz is the tensor's principal value of largest size. A coupling is the size of eQVzz/h, for the isotope's tabulated quadrupole moment Q (Stone, IAEA, INDC(NDS)-0833, 2021).", "The gradients are those of the magnetic state, whose order, uneven filling of the orbitals or slight distortion can give a site a gradient or an asymmetry that the structure's symmetry forbids. Where it makes a site's atoms differ, the largest is given. An NQR line leaves out the hyperfine field of that order, which would split it.", "The remaining notes are on the crystal's structure and ground state.", "r²SCAN puts the magnetic metals Cr, Fe and Co too low in energy beside many of their compounds, so one that has been made can seem unstable, most of all where that element is among its competing phases.", "r²SCAN can give a metal moments that are too large, or that the real one lacks, and can choose the wrong order."], "caution": "Some of these results are doubtful; see the notes after them.", "structure": {"cell": {"a": 5.538, "c": 8.459}, "sites": [["Ca", "4f", "1/3", "2/3", 0.054], ["Co", "2a", 0, 0, 0], ["Ga", "6h", 0.8419, 0.6838, 0.25]], "relaxed_in": "r²SCAN", "starting_structure": "a calculated one from the Alexandria database"}, "values": {"sites": {"Ca": {"Vzz_1e21_V_per_m2": 1.87, "asymmetry": 0.01, "isotope": "43Ca", "quadrupole_coupling_size_MHz": 1.85, "highest_NQR_line_MHz": 0.396}, "Co": {"Vzz_1e21_V_per_m2": -0.72, "asymmetry": 0.79, "isotope": "59Co", "quadrupole_coupling_size_MHz": 7.27, "highest_NQR_line_MHz": 1.45}, "Ga": {"Vzz_1e21_V_per_m2": -8.65, "asymmetry": 0.12, "Vzz_axis": "along c", "isotope": "69Ga", "quadrupole_coupling_size_MHz": 35.8, "highest_NQR_line_MHz": 17.9}}}, "ground_state": {"method": "r²SCAN", "program": "dft", "energy_above_hull_meV_per_atom": 86, "magnetic_order": "antiferromagnetic"}, "notes_on_the_results": {"notes": ["By Löwdin's projections, Ga's p orbital along the axis of Vzz holds 0.99 electrons, and the two across it 0.73 each on average. These counts move charge from anions to cations, so they compare only between sites with like neighbours, and to about 0.03 electron. In our tests such counts followed large changes of a gradient, but not always those of about 10%.", "At Ca and Co, a coarser mesh of k-points may change the gradient by up to a quarter, or by 0.04 × 10²¹ V/m² where it is small.", "The remaining notes are on the crystal's structure and ground state.", "A non-collinear magnetic order, of which none was calculated, is likely to be lower."]}, "run_times": {"this_property": ["r²SCAN single point with electric field gradients, 2 runs (24 atoms, spin-polarised): 2.2 min (210 k-points) and 3.4 min (432 k-points) on 16 vCPUs (AMD EPYC).", "r²SCAN single point (24 atoms, 210 k-points, spin-polarised): 3.0 min on 16 vCPUs (AMD EPYC).", "Together these used 2.3 vCPU-hours."]}}